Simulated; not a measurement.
{"formula": "LiHoW2O8", "space_group": "P2/c", "property": "orbital make-up of the electronic states", "method": {"name": "r²SCAN, with Löwdin's projections of the states", "program": "our DFT code", "known_error": "In our tests on 61 crystals, our DFT code and VASP agreed within 0.05 eV on a centre and 1 point on a share nine times in ten, but another choice of orbitals often changes a share by 10 to 60% of itself, and typically moves a centre by 0.1 eV, or by 0.3 for an early metal's d and 0.7 for a metal's p."}, "notes": ["Our DFT code projects the states on free atoms' orbitals, made orthogonal by Löwdin's method, and our own script averages over energy, so counts and shares are approximate.", "A shell's centre is the mean energy of the middle 80% of its filled states, over all its element's atoms, and its marks are the means around their 10% and 90% points. Its count includes its share of the bonds, so a formally empty shell has one too.", "What a shell has below the lowest energy that is counted, as in the 2s bands of N, O and F, is left out, so its count can be short.", "Energies are from the valence-band top, and states are counted down to −12 eV. A shell may have gaps between its marks, so its centre is a mean and needn't be a level. Weight in a distant band can pull a mark far out, and the centre too.", "The shares of the highest filled and the lowest empty state are means over any states that are degenerate with them. Those within 0.3 eV can differ, since a flatter band nearby can outweigh that state.", "The rest of the states lies in shells that aren't named, such as most elements' outer s, or in no orbital, as between the atoms. Most metals' empty p shells aren't projected on, so their neighbours' counts and shares take in part of that weight.", "The d shell of Ho is wide enough to take in part of the neighbours' states, so its weight in the filled states can be too high.", "These states are calculated without spin–orbit coupling, which would split W 5d.", "The remaining notes are on the crystal's structure and ground state.", "Ho is calculated as trivalent, with its 4f electrons held in the core, so their moment and levels are left out. Its PAW file is pslibrary's, regenerated with an added f projector that was set by agreement with VASP.", "The gap in r²SCAN is usually too narrow, but the 4f levels that are left out, above all Pr's and Tb's, can really lie inside a wide gap, and make the real one narrower still.", "The ground state's values with spin–orbit coupling are our DFT code's without it, plus the changes that VASP finds in r²SCAN, since our DFT code can't add it with our PAW files that hold 4f electrons in the core."], "structure": {"cell": {"a": 4.976, "b": 5.842, "c": 10.849, "beta": 113.82}, "sites": [["Li", "2e", 0, 0.2615, 0.25], ["Ho", "2f", 0.5, 0.6925, 0.25], ["W", "4g", 0.2658, 0.1813, 0.0176], ["O", "4g", 0.1483, 0.1085, 0.5955], ["O", "4g", 0.2268, 0.373, 0.1364], ["O", "4g", 0.2867, 0.3692, 0.8919], ["O", "4g", 0.3527, 0.0864, 0.3863]], "relaxed_in": "r²SCAN", "starting_structure": "a calculated one from the Materials Project"}, "values": {"filled_shells": {"Ho 5d": {"electrons_per_atom": 1.1, "centre_eV": -2.96, "lower_mark_eV": -4.9, "upper_mark_eV": -0.9}, "W 5d": {"electrons_per_atom": 3.0, "centre_eV": -3.89, "lower_mark_eV": -5.1, "upper_mark_eV": -2.0}, "O 2p": {"electrons_per_atom": 4.8, "centre_eV": -2.15, "lower_mark_eV": -4.6, "upper_mark_eV": -0.4}}, "shares_within_0.3_eV_of_the_valence_band_top_percent": {"O 2p": 97, "W 5d": 1, "Ho 5d": 1, "the rest": 1}, "shares_within_0.3_eV_of_the_conduction_band_bottom_percent": {"W 5d": 67, "O 2p": 24, "Ho 5d": 4, "the rest": 4}, "shares_of_the_highest_filled_state_percent": {"O 2p": 98, "the rest": 1}, "shares_of_the_lowest_empty_state_percent": {"W 5d": 69, "O 2p": 21, "Ho 5d": 6, "the rest": 4}}, "ground_state": {"method": "r²SCAN", "program": "our DFT code", "energy_above_hull_meV_per_atom": 0, "magnetic_order_without_4f_moments": "none"}, "run_times": {"this_property": ["Our DFT code, r²SCAN single point with density of states (24 atoms, 75 k-points, 660-point k-mesh for the density of states): 46 s on 16 vCPUs (AMD EPYC)."]}}